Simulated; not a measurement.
{"material": "amorphous SiO₂/largely crystalline HfO₂ with an oxide layer of 50% Dy and 50% Hg", "family": "dipole layers between amorphous silica and largely crystalline hafnia", "design": {"dopant": "Hg", "codopant": "Dy", "share": 50}, "added_cations_1e14_per_cm2": {"Dy": 3.63, "Hg": 3.63}, "method": "Learned potentials made this structure. NEP89 quenched the two films, and PET-MAD relaxed them, and then, with every mass set to 25 u, melted the middle of the stack at 5000 K, held it at 3200 K for 4.5 ps, cooled it to 1400 K in 9 ps and then to 100 K, and relaxed it. r²SCAN in our DFT code at 500 eV (PAW, Γ point, dipole correction) then relaxed it for up to 12 steps, towards 0.12 eV/Å. Atoms tagged 0 stayed where the potentials put them, and those tagged 2 moved as one body. The undoped stacks' and crystalline oxides' values were calculated beforehand in our DFT code, with the same PAW files. A threshold shift is the vacuum step of a blank, which is the same stack with a layer of HfO₂, less this stack's. The learned potential is poor for open 4f shells, so it melted Y in place of Dy, and only the DFT relaxation tells the two apart. There Dy is trivalent, with its 4f electrons held in the core, so their levels are left out of the gap.", "check_against_measurements": "This method missed its check: for six elements, differences between mean shifts were 0.32 V off, where 0.25 was allowed and predicting no change gives 0.44. That supports a large change's direction, and not its size. The other quantities are unchecked. Measured with Dy alone, in other stacks: about −0.25 V from a 1 nm cap, of which an unknown share reached the interface (Van Elshocht et al., Journal of Vacuum Science and Technology B 27, 209, 2009). No measured shift was compared for Hg.", "limits": "There is no silicon channel, gate metal or fixed charge, and the layer was put at the interface by hand. The potentials have no explicit long-range electrostatics. PET-MAD's energies favour large dipoles more than r²SCAN's do, so it probably exaggerates differences between layers. The slab's free faces can set its gap. The melt's height is fixed by an assumed volume for each oxide, which the added thickness mostly repeats.", "note": "This is one small glass. Its step scatters from glass to glass by 0.6 to 1.2 V, depending on the layer, so only the mean of many is a prediction. A state's shares are as our DFT code divides it among the atoms, and another division would give other shares.", "caution": "Some of these results are doubtful; see the notes after them.", "zero_of_the_shifts": "The blank only adds HfO₂ to HfO₂, which should shift nothing, yet its vacuum step lies 0.26 ± 0.05 V from that of the stack with no layer, for an unknown cause. So the zero of these shifts is unsure by about that much, and those from the blank were mostly more negative than the measured ones.", "r2SCAN": {"vacuum_step_hafnia_less_silica_eV": -1.077, "slab_gap_eV": 3.237, "highest_filled_state_shares": {"O": 0.95, "Si": 0.0, "Hf": 0.05, "Hg": 0.01, "Dy": 0.0}, "lowest_empty_state_shares": {"O": 0.51, "Si": 0.02, "Hf": 0.02, "Hg": 0.44, "Dy": 0.02}, "threshold_shift_V": -0.213, "largest_force_left_eV_per_angstrom": 0.523, "dopants": {"Dy": {"effective_coordination_number": 5.6, "oxygen_bond_angstrom": 2.267, "share_of_its_oxygens_on_Si": 0.42, "share_of_its_oxygens_on_Hf": 0.58}, "Hg": {"effective_coordination_number": 2.31, "oxygen_bond_angstrom": 2.027, "share_of_its_oxygens_on_Si": 0.5, "share_of_its_oxygens_on_Hf": 0.38}}, "Si_O_Si_bridges": 43, "oxygens_on_one_Si": 10, "O_O_bonds": 0}, "structure_from_the_learned_potentials": {"cell_angstrom": [10.5, 10.5, 29.0], "elements": "O O O Si O Si Si Si Si O O O Si O O Si O O Si O Si O O Si O Si O Si O Si O O O O O Si O O Si O Si O O O O O O Si O O O O O O O Si O Si Si Si Si O Si O O O O O Si O O O O Hf O Hf Hf O O O O O O O O O Hf Hf O O O Hf O Hf O O O O Hf O Hf O O O Hf O Hf Hf O O O O Hf Hf Hf O Hf Hf O Hf O O O Hf Hf Hf O O O Hf O Hf O O O O O O O O Hf O O O O Hg O Hg Dy Hg O O O O Dy Dy Hg O O O O Dy", "tags": "101001111001011111000011000010001111110101010010000100011110101101010100221221221222211121211122222122112111212212211112111122121221112121111222111111111111111111", "positions_angstrom": [[10.393, 9.851, 12.288], [8.64, 5.703, 7.442], [1.96, 9.745, 9.078], [5.654, 4.928, 6.632], [6.681, 10.021, 8.742], [6.108, 0.996, 9.016], [2.603, 3.685, 15.552], [2.563, 6.145, 11.264], [1.537, 4.76, 9.108], [6.353, 4.644, 8.078], [8.553, 8.902, 7.324], [8.864, 5.344, 12.573], [1.719, 0.686, 8.423], [9.554, 2.106, 10.891], [6.813, 6.157, 11.453], [8.977, 9.827, 11.588], [4.997, 0.706, 10.17], [1.316, 2.558, 12.159], [2.967, 1.622, 5.854], [2.766, 3.223, 5.543], [8.082, 9.222, 8.821], [2.188, 3.916, 7.912], [7.639, 7.791, 9.522], [0.584, 2.524, 10.708], [8.873, 7.211, 5.295], [7.969, 4.474, 8.289], [9.904, 9.843, 5.283], [2.728, 4.519, 6.496], [0.472, 3.975, 10.003], [0.227, 0.651, 5.824], [0.451, 7.987, 6.664], [4.494, 1.259, 5.36], [7.388, 3.322, 11.888], [9.087, 9.866, 9.926], [8.291, 4.64, 9.862], [2.848, 8.417, 9.207], [1.431, 1.611, 9.696], [5.937, 8.771, 11.349], [8.563, 2.838, 5.901], [3.588, 9.732, 11.853], [8.208, 5.837, 5.871], [7.218, 1.928, 9.722], [2.876, 1.287, 7.448], [7.907, 0.556, 11.965], [8.455, 3.114, 7.515], [5.592, 3.574, 5.767], [2.791, 5.109, 10.059], [9.53, 8.482, 6.11], [0.432, 0.506, 7.439], [6.58, 5.996, 5.824], [1.726, 0.815, 5.162], [2.384, 7.62, 10.554], [4.114, 5.325, 6.758], [0.811, 6.047, 8.45], [7.326, 1.817, 5.486], [7.102, 7.714, 11.046], [2.559, 6.727, 14.455], [3.802, 5.757, 13.9], [4.724, 9.678, 10.75], [1.43, 6.865, 7.198], [7.975, 1.979, 11.144], [1.761, 5.754, 6.047], [7.847, 4.854, 11.423], [5.078, 6.588, 14.441], [8.563, 4.352, 5.215], [3.808, 5.938, 12.269], [5.712, 1.647, 7.599], [4.374, 8.82, 9.401], [5.797, 2.002, 6.028], [8.298, 8.341, 12.04], [2.737, 7.598, 7.829], [9.898, 2.016, 5.52], [8.22, 3.164, 22.025], [9.694, 10.163, 23.41], [9.414, 1.372, 19.995], [9.696, 3.163, 23.41], [1.857, 8.413, 22.306], [6.927, 8.467, 20.242], [0.49, 4.911, 23.777], [2.97, 6.663, 22.022], [7.024, 6.834, 18.142], [5.691, 6.665, 21.828], [8.549, 1.414, 23.838], [3.298, 4.913, 23.836], [8.218, 6.666, 22.026], [1.531, 1.404, 20.062], [5.67, 3.331, 19.657], [2.87, 8.694, 18.457], [0.489, 8.414, 23.78], [5.59, 9.404, 14.33], [5.69, 10.163, 21.829], [5.649, 10.014, 19.682], [9.806, 6.718, 17.724], [0.295, 6.718, 19.629], [0.443, 3.162, 21.822], [5.738, 1.413, 23.785], [2.972, 3.163, 22.021], [8.549, 8.415, 23.838], [4.444, 3.162, 23.412], [4.478, 8.207, 19.562], [7.107, 1.414, 22.314], [3.296, 1.414, 23.835], [8.474, 5.202, 15.707], [2.371, 9.434, 14.162], [7.108, 4.914, 22.312], [10.258, 7.185, 14.508], [5.877, 6.734, 19.739], [0.138, 10.172, 19.664], [0.441, 10.162, 21.823], [6.937, 4.917, 20.179], [0.441, 6.664, 21.823], [8.55, 4.916, 23.837], [8.328, 8.464, 17.899], [7.105, 8.414, 22.315], [1.859, 4.911, 22.306], [6.765, 3.122, 18.064], [3.982, 8.434, 14.802], [2.556, 1.494, 18.124], [1.18, 6.094, 12.066], [4.441, 10.163, 23.413], [1.614, 8.488, 20.162], [4.593, 5.225, 19.324], [1.659, 4.943, 20.227], [8.104, 1.376, 18.351], [1.858, 1.414, 22.306], [9.694, 6.664, 23.409], [9.607, 8.361, 19.697], [5.738, 4.912, 23.782], [9.326, 2.983, 18.054], [4.441, 6.662, 23.412], [5.693, 3.162, 21.828], [2.817, 4.725, 18.62], [1.023, 4.053, 15.198], [6.85, 10.057, 18.113], [3.296, 8.413, 23.834], [3.963, 0.088, 18.723], [0.489, 1.414, 23.777], [6.595, 1.409, 20.056], [3.66, 8.429, 16.696], [9.689, 4.986, 19.76], [0.058, 3.116, 19.709], [2.969, 10.163, 22.022], [8.218, 10.164, 22.025], [5.737, 8.413, 23.787], [2.847, 2.215, 16.176], [2.302, 0.724, 12.644], [8.114, 8.355, 15.979], [8.265, 3.22, 15.492], [0.852, 6.197, 16.089], [6.843, 0.093, 15.215], [2.875, 4.898, 16.625], [3.564, 4.174, 14.29], [3.867, 2.853, 18.93], [1.419, 3.242, 18.223], [8.267, 4.974, 18.078], [1.028, 8.127, 13.074], [0.178, 4.402, 13.239], [1.506, 10.189, 18.066], [1.908, 6.713, 18.241], [8.117, 1.326, 16.14], [9.366, 10.271, 18.037], [8.103, 6.944, 14.408]]}, "structure_after_r2SCAN": {"cell_angstrom": [10.5, 10.5, 29.0], "elements": "O O O Si O Si Si Si Si O O O Si O O Si O O Si O Si O O Si O Si O Si O Si O O O O O Si O O Si O Si O O O O O O Si O O O O O O O Si O Si Si Si Si O Si O O O O O Si O O O O Hf O Hf Hf O O O O O O O O O Hf Hf O O O Hf O Hf O O O O Hf O Hf O O O Hf O Hf Hf O O O O Hf Hf Hf O Hf Hf O Hf O O O Hf Hf Hf O O O Hf O Hf O O O O O O O O Hf O O O O Hg O Hg Dy Hg O O O O Dy Dy Hg O O O O Dy", "tags": "101001111001011111000011000010001111110101010010000100011110101101010100221221221222211121211122222122112111212212211112111122121221112121111222111111111111111111", "positions_angstrom": [[10.523, 10.012, 12.144], [8.64, 5.703, 7.442], [2.055, 9.779, 9.064], [5.654, 4.928, 6.632], [6.681, 10.021, 8.742], [6.058, 0.975, 9.043], [3.168, 4.543, 15.392], [2.749, 6.282, 11.226], [1.607, 4.807, 9.122], [6.353, 4.644, 8.078], [8.553, 8.902, 7.324], [9.151, 5.37, 12.416], [1.719, 0.686, 8.423], [9.578, 2.144, 10.765], [6.997, 6.182, 11.494], [9.09, 9.938, 11.499], [4.95, 0.602, 10.196], [1.311, 2.726, 12.152], [2.967, 1.622, 5.854], [2.766, 3.223, 5.543], [8.082, 9.222, 8.821], [2.188, 3.916, 7.912], [7.717, 7.795, 9.543], [0.616, 2.568, 10.693], [8.873, 7.211, 5.295], [7.969, 4.474, 8.289], [9.904, 9.843, 5.283], [2.728, 4.519, 6.496], [0.562, 4.035, 10.033], [0.227, 0.651, 5.824], [0.451, 7.987, 6.664], [4.494, 1.259, 5.36], [7.513, 3.376, 11.921], [9.118, 9.926, 9.852], [8.338, 4.621, 9.838], [2.88, 8.425, 9.184], [1.451, 1.62, 9.7], [6.106, 8.824, 11.385], [8.563, 2.838, 5.901], [3.699, 9.549, 12.049], [8.208, 5.837, 5.871], [7.126, 1.943, 9.778], [2.876, 1.287, 7.448], [8.014, 0.616, 11.955], [8.455, 3.114, 7.515], [5.592, 3.574, 5.767], [2.884, 5.21, 10.038], [9.53, 8.482, 6.11], [0.432, 0.506, 7.439], [6.58, 5.996, 5.824], [1.726, 0.815, 5.162], [2.228, 7.69, 10.482], [4.114, 5.325, 6.758], [0.811, 6.047, 8.45], [7.326, 1.817, 5.486], [7.24, 7.733, 11.087], [3.038, 7.474, 14.215], [4.288, 6.537, 13.634], [4.776, 9.59, 10.862], [1.43, 6.865, 7.198], [8.014, 2.033, 11.127], [1.761, 5.754, 6.047], [8.017, 4.879, 11.418], [5.525, 7.487, 14.062], [8.563, 4.352, 5.215], [4.156, 6.458, 11.997], [5.712, 1.647, 7.599], [4.408, 8.68, 9.539], [5.797, 2.002, 6.028], [8.464, 8.443, 12.005], [2.737, 7.598, 7.829], [9.898, 2.016, 5.52], [8.793, 4.192, 21.812], [10.266, 11.19, 23.197], [9.989, 2.351, 19.802], [10.268, 4.191, 23.197], [2.429, 9.44, 22.094], [7.486, 9.476, 20.038], [1.062, 5.939, 23.565], [3.542, 7.69, 21.809], [7.605, 7.851, 17.936], [6.263, 7.692, 21.616], [9.121, 2.442, 23.626], [3.87, 5.941, 23.624], [8.791, 7.694, 21.813], [2.108, 2.4, 19.866], [6.239, 4.346, 19.452], [3.454, 9.66, 18.157], [1.062, 9.441, 23.568], [5.742, 10.589, 14.056], [6.262, 11.191, 21.616], [6.211, 11.008, 19.476], [10.365, 7.7, 17.494], [0.891, 7.719, 19.407], [1.016, 4.19, 21.609], [6.31, 2.44, 23.572], [3.544, 4.191, 21.809], [9.122, 9.443, 23.626], [5.016, 4.19, 23.199], [5.059, 9.195, 19.258], [7.68, 2.442, 22.101], [3.869, 2.442, 23.622], [8.885, 6.066, 15.627], [2.415, 10.047, 14.279], [7.681, 5.942, 22.099], [10.724, 7.789, 14.253], [6.447, 7.745, 19.523], [0.728, 11.152, 19.448], [1.013, 11.19, 21.61], [7.518, 5.934, 19.964], [1.014, 7.691, 21.61], [9.123, 5.943, 23.625], [8.914, 9.461, 17.677], [7.678, 9.442, 22.102], [2.431, 5.939, 22.094], [7.321, 4.117, 17.863], [4.366, 9.295, 14.403], [3.145, 2.463, 17.972], [1.566, 6.219, 12.275], [5.013, 11.19, 23.2], [2.205, 9.49, 19.921], [5.201, 6.223, 19.041], [2.269, 5.992, 20.019], [8.66, 2.349, 18.173], [2.43, 2.441, 22.093], [10.267, 7.691, 23.197], [10.187, 9.354, 19.476], [6.311, 5.94, 23.57], [9.879, 3.957, 17.859], [5.014, 7.689, 23.2], [6.266, 4.19, 21.615], [3.4, 5.716, 18.414], [1.572, 4.851, 15.079], [7.424, 11.036, 17.926], [3.869, 9.441, 23.622], [4.544, 1.056, 18.481], [1.062, 2.442, 23.565], [7.17, 2.413, 19.844], [4.097, 9.346, 16.334], [10.294, 5.981, 19.556], [0.622, 4.095, 19.499], [3.541, 11.191, 21.81], [8.79, 11.192, 21.813], [6.31, 9.441, 23.575], [3.444, 3.089, 16.024], [1.994, 1.174, 13.238], [8.65, 9.38, 15.748], [8.617, 4.108, 15.39], [1.412, 7.049, 15.892], [7.128, 1.028, 15.08], [3.42, 5.8, 16.413], [4.136, 4.983, 14.136], [4.429, 3.85, 18.782], [1.991, 4.233, 18.036], [8.817, 5.96, 17.937], [1.563, 8.522, 12.73], [0.344, 4.711, 13.4], [2.082, 11.176, 17.846], [2.477, 7.684, 17.996], [8.502, 2.197, 15.955], [9.947, 11.269, 17.826], [8.597, 7.8, 14.385]]}, "notes_on_the_results": {"known_limit": "Where our DFT code holds a lanthanide's 4f shell in the core, it uses pslibrary's PAW files with an added f projector. That projector was set by agreement with VASP, so a repeat in VASP isn't wholly independent. "}, "run_times": ["melt and quench of 2 cells with the learned potential PET-MAD, 64 runs (162 atoms): 2,277 to 5,205 s each on 4 vCPUs (AMD EPYC, Intel Xeon).", "r²SCAN relaxation in our DFT code, 122 runs (162 atoms): 187 to 1,549 s each on 16 vCPUs (AMD EPYC, Intel Xeon).", "HSE06 single point in our DFT code, 3 runs (162 atoms): 560 to 1,473 s each on 16 vCPUs (AMD EPYC, Intel Xeon)."]}